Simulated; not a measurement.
{"step": "TaF* + H* → Ta* + HF*", "face": "Al₃Ta(110)", "about": "Part of a network of reactions for the thermal atomic layer deposition of Al3Ta on itself. The slab was cut from the crystal at rev-vdW-DF2's lattice (a = 3.846, c = 8.550 Å), and is 8.1 Å thick, with its lowest 57% of atoms held and Al outermost. In rev-vdW-DF2 it had the lowest surface energy of 23 endings of 9 low-index faces that aren't polar, each in its smallest cell, at chemical potentials midway between those of the film's equilibria with its two neighbouring solids. In rev-vdW-DF2's tests of this slab with Cl, CO and an adatom, a finer k-mesh than the energies' moved an energy of adsorption by up to 0.01 eV (0.7%), a wider cell (where the site was the same) by 0.01 eV (0.6%), and more held layers by 0.04 eV (2.3%), where the percentages are of those energies' mean size.", "method": "Plane-wave PAW DFT in our DFT code. rev-vdW-DF2 made the structures and vibrations, from starts that learned potentials proposed, and r²SCAN+rVV10, optB88-vdW and RPBE are single points on those structures. optB88-vdW is close kin to rev-vdW-DF2, so their agreement shows little, and RPBE has no dispersion, so it binds large fragments too weakly. A star marks what is adsorbed. Each fragment is alone in its cell on a clean face, where a film that grows is crowded and rough. Energies are electronic, with no zero-point energy unless they say so. The slab is Al66Ta18, with its lowest 48 atoms held, in a cell of 1.40 nm² by 25 Å, with a dipole correction. Its k-mesh is 2×2 shifted for structures and 3×3 for energies, which are extrapolated from a Gaussian smearing of 0.2 eV. Each energy had a search for lower electronic states. rev-vdW-DF2's also tested for a magnet, and the other methods have spin only where it found one. Wavenumbers are with the slab held still, so by the reduced mass the stretch of a bond to one of its atoms is too low, by up to about half where that atom is much the lighter. Reactants and products are each at their lowest found, and apart, from runs that aren't among those timed here. Atoms count as bonded within 1.22 times the sum of their covalent radii plus 0.1 Å, and hollows of different stacking aren't told apart.", "search": "The learned potential PET-MAD began 36 scans and 80 guesses with the bonds half made, and refined the lowest, which it also tried at 24 other places. Another learned potential climbed from 32 copies of the lowest tops. DFT tried 3 of the lowest paths, and a lower one may exist. Moves between sites and conformers are taken to be faster than the step. One calculator jumped between all these structures, which is the likely cause of any warning on its trajectory's energy.", "known_errors": ["Against 15 barriers of small molecules on Ru, Rh, Ir and NiAl, derived from measurements (three are those of functionals that match molecular beams, one of them RPBE), the mean absolute error was 0.41 eV (46% of the mean size) in rev-vdW-DF2, 0.50 (55%) in r²SCAN+rVV10, 0.35 (39%) in optB88-vdW and 0.16 (18%) in RPBE. On average rev-vdW-DF2 put the 7 from the gas 0.56 eV (77%) too low, the 5 splittings on the surface 0.29 eV (31%) too low and the 3 recombinations 0.28 eV (22%) too high. In rev-vdW-DF2, 29 differences between them of over 0.2 eV (0.87 on average) were 58% off, and 86% had the right sign. So rev-vdW-DF2 missed our pass mark (0.2 eV and 25%, with differences under 50% off and 85% right in sign). RPBE met it. Trends between faces are barely tested. No measured case had a halogen, a precursor or a large ligand, or was on Mo or a silicide.", "In all 26 whole reactions that were checked against tabulated enthalpies (of metal halides, carbonyls and RuO₄), all four methods put the way from the gaseous precursor to the film too far uphill, by a mean 1.6 to 1.9 eV a molecule (47% to 57% of the mean size). Their spread doesn't show this error, and how it's shared among the steps is unknown.", "A random 162 steps were searched again on PET-MAD alone, about three times as hard and from another seed. In rev-vdW-DF2 its top was over 0.1 eV lower (about 14% of a typical barrier) in 24, and that much higher in 11. Only 10 of the lower ones were converged saddles that lead to the products, and those were at most 0.5 eV lower.", "As a test of the program alone, VASP made r²SCAN+rVV10 single points on the same structures for 1099 steps of smaller fragments without spin. Its barriers differed from our DFT code's by a mean 0.004 eV (0.6% of their mean size), and by at most 0.03."], "outcome": "The top is a saddle that was converged on DFT's forces, with a negative curvature along its mode. DFT relaxations from its two sides gave the structures before and after it. Those could stop at 0.05 eV/Å, so either may be a shelf and no true minimum. It's the highest point of a path of several stages, not all of which DFT followed.", "top_above_the_reactants_eV": {"rev-vdW-DF2": 2.01, "r²SCAN+rVV10": 2.27, "optB88-vdW": 2.09, "RPBE": 2.01, "range": "0.26 eV, 12% of their mean size (0.26 eV without RPBE)"}, "reaction_energy_eV": {"rev-vdW-DF2": 1.97, "r²SCAN+rVV10": 2.26, "optB88-vdW": 2.05, "RPBE": 1.95, "range": "0.31 eV, 15% of their mean size (0.29 eV without RPBE)", "signs": "agree"}, "rates": {"about": "By transition-state theory, at kT/h over the highest in free energy of the top and the two sides, with no tunnelling, diffusion or count of equivalent paths. Where two fragments meet, a constant is per site, and is to be multiplied by both coverages. The adsorbate's atoms vibrate harmonically on a rigid slab, with imaginary modes and those under 50 cm⁻¹ raised to that, which understates the entropy of what is loosely bound.", "°C": [200, 300, 400], "forward": {"rev-vdW-DF2_zero_point_change_to_the_top_eV": 0.06, "rev-vdW-DF2_prefactor_over_the_top_at_300_°C_per_s": "3.6e+13", "log10_rate_constant_per_s": {"rev-vdW-DF2": [-8.7, -4.7, -1.9], "r²SCAN+rVV10": [-11.4, -6.9, -3.8], "optB88-vdW": [-9.5, -5.4, -2.5], "RPBE": [-8.6, -4.7, -1.9], "range": [2.8, 2.2, 1.9], "range_without_RPBE": [2.7, 2.2, 1.9]}}, "backward": {"rev-vdW-DF2_zero_point_change_to_the_top_eV": 0.0, "rev-vdW-DF2_prefactor_over_the_top_at_300_°C_per_s": "1.8e+12", "log10_rate_constant_per_s": {"rev-vdW-DF2": [11.8, 11.9, 11.9], "r²SCAN+rVV10": [12.2, 12.2, 12.2], "optB88-vdW": [11.8, 11.9, 11.9], "RPBE": [11.6, 11.8, 11.8], "range": [0.6, 0.4, 0.4], "range_without_RPBE": [0.4, 0.3, 0.3]}}}, "in_rev-vdW-DF2": {"apart": {"TaF*": "Ta to 5 Al", "H*": "H to 2 Al", "Ta*": "Ta to 6 Al and 1 Ta", "HF*": "no bond to the slab"}, "along_the_path": {"before": {"eV_against_the_top_on_the_structures_mesh": -0.27, "parting_Ta1–F2_Å": 2.31, "forming_F2–H3_Å": 1.04, "bonded": "Ta to 5 Al and 1 Ta"}, "top": {"eV_against_the_top_on_the_structures_mesh": 0.0, "parting_Ta1–F2_Å": 3.7, "forming_F2–H3_Å": 0.95, "bonded": "Ta to 4 Al and 1 Ta"}, "after": {"eV_against_the_top_on_the_structures_mesh": -0.05, "parting_Ta1–F2_Å": 5.42, "forming_F2–H3_Å": 0.95, "bonded": "Ta to 5 Al and 1 Ta"}}, "at_the_top": {"bonds_to_the_slab_Å": {"Ta1–Ta(s)": [2.5], "Ta1–Al(s)": [2.74, 2.74, 2.74, 2.74]}, "own_bonds_Å": {"F2–H3": 0.95}, "bader_charge_e": -0.49, "bader_charges_e": {"Ta1": -0.38, "F2": -0.75, "H3": 0.64}, "work_function_eV": {"clean": 4.01, "with_it": 4.34}, "d_band_centre_of_the_bonded_atoms_when_clean_eV": 0.47, "largest_move_of_a_slab_atom_Å": 0.23, "wavenumbers_cm-1": "40i 49 73 78 108 154 302 334 3516", "structure_Å": "Ta1 0.00 0.00 1.09; F2 3.37 0.04 2.64; H3 3.80 -0.01 1.79; Ta(s) -0.02 0.00 -1.41; Al(s) -1.38 2.21 0.22; Al(s) 1.33 -2.22 0.19; Al(s) 1.33 2.22 0.18; Al(s) -1.37 -2.20 0.20"}}, "run_times": ["a search for a fragment's poses with the learned potential PET-MAD (86 atoms): 239 s on 16 vCPUs (Intel Xeon).", "a search for a step's saddles with the learned potential PET-MAD (87 atoms): 4,844 s on 16 vCPUs (Intel Xeon).", "rev-vdW-DF2 search for a saddle and its ends in our DFT code, with the learned potential PET-MAD choosing the steps (87 atoms): 1,508 s on 16 vCPUs (AMD EPYC).", "rev-vdW-DF2 relaxation of a slab in our DFT code (84 atoms): 35 s on 16 vCPUs (AMD EPYC).", "rev-vdW-DF2 single point on a slab in our DFT code, with a search for lower electronic states, 3 runs (84 to 87 atoms): 18 to 1,018 s each on 16 vCPUs (AMD EPYC, Intel Xeon).", "r²SCAN+rVV10 single point on a slab in our DFT code, with a search for lower electronic states, 2 runs (84 to 87 atoms): 126 to 146 s each on 16 vCPUs (AMD EPYC).", "optB88-vdW single point on a slab in our DFT code, with a search for lower electronic states, 2 runs (84 to 87 atoms): 29 to 78 s each on 16 vCPUs (AMD EPYC, Intel Xeon).", "RPBE single point on a slab in our DFT code, with a search for lower electronic states, 2 runs (84 to 87 atoms): 28 to 43 s each on 16 vCPUs (AMD EPYC).", "searches for saddles and their ends with a learned potential, and not DFT (87 atoms): 44 s on one shared H100.", "rev-vdW-DF2 force constants of an adsorbate by finite differences in our DFT code (87 atoms): 366 s on 16 vCPUs (Intel Xeon)."]}